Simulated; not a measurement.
{"material": "amorphous Sr₀.₈Si₀.₂O₁.₂ on Si", "family": "amorphous insulators on silicon, germanium and other cubic channels", "design": {"channel": "Si", "host": "Sr", "guest": "Si", "share": 0.2, "nitrogen": 0}, "what": "band alignment of amorphous Sr₀.₈Si₀.₂O₁.₂ and Si(001), as the mean of 10 stacks", "method": "A stack is periodic, with two abrupt interfaces on Si(001), and has no native oxide, interlayer or hydrogen. No fixed charge is added. The insulator has just enough extra anions to take the electrons of the faces' cut bonds. The insulator was melted and quenched between the faces by the learned potential PET-MAD, with every mass set to 25 u, under restraints that keep the channel whole, its back bonds free of anions, the anions apart and the film unpolarised. Then r²SCAN relaxed it for up to about eight steps at one k-point, with the channel's inner planes held, and lined up the two sides by the potentials at their atoms. The insulator's edges are medians over 6 cells of the glass alone, which PET-MAD quenched and r²SCAN relaxed. They are from PBE0 with 1/ε∞ of exact exchange, in one snapshot of PET-MAD's zero-point and 300 K vibrations. The channel's edges are HSE06's at r²SCAN's lattice, with the valence edge raised as spin–orbit coupling raises r²SCAN's. The code is our DFT code, but for the channel's lattice and spin–orbit shift and the glass's ε∞, which are VASP's. VASP is version 6.6.1, in our patched build r9 for the channel, and our patched build r10 for the permittivity. Stacks and cells of the glass are tested by their structures, with limits of our own, and those that fail are left out of the means. A stack fails if no chain of bonds leads through its insulator, if it holds a molecule of N₂, or if it partly crystallised. A cell of the glass fails for either of the last two reasons, and also counts as partly crystallised if neighbouring cations' bond-order vectors q₆ overlap by over 0.5 on average. One with a bond between two anions is also run in r²SCAN on 2×2×2 k-points, and fails unless it has a gap of at least 0.5 eV there. Any that fail several tests are counted under only one. The method's own check against measurements was made without these tests. PET-MAD gives forces in two ways, as the gradient of its energy and by a quicker direct prediction, which needn't agree with it. The glass alone was quenched with the gradient. The stacks, and the glasses in the method's own check against measurements, were quenched with the direct forces. On average, the middles of the stacks' films are 92% as dense as the glass. In 1 of the 10 stacks that count, the potential bends inside the channel as if that had lost electrons to the film. The optical permittivity is from r²SCAN in VASP.", "check_against_measurements": {"summary": "This method failed its check, against internal photoemission from one group on 12 channels and photoemission from seven groups on silicon. Between channels, a change in the insulator's conduction edge over the channel's valence edge was 0.68 eV off (root mean square), where 0.5 was allowed and predicting no change gives 0.70. A change of insulator was 0.69 eV off for electrons, against 0.64, and 0.87 for holes, against 0.92. Without silica, both were about twice as far off as predicting no change. Against internal photoemission, the conduction edges of insulators other than silica lay 0.5 eV too low on silicon, on average, and 0.5 eV too high on germanium. Barriers for holes were 0.7 eV too high on average, and Al₂O₃'s and HfO₂'s on silicon 0.9 to 2.3 eV too high. Nine of the alloy channels weren't compared, SiGe among them. The channel's gap, which the barrier for electrons subtracts, is unchecked, as are the density, the permittivity and the bonds.", "properties": {}}, "caveats": ["The potential feels no long-range field, and it sets where the ions near the interface end up, and so the interface's dipole. Melting eight pairs again in r²SCAN moved their mean barriers by up to 0.7 eV, and the standard errors leave that out.", "A stack has a gap if r²SCAN gives it over 0.3 eV at its one k-point. The others are averaged in, and the mean is unsound if they are the majority.", "By our own rule, a cell is partly crystallised if its cations' strongest Bragg peak is over half a perfect crystal's. Glassy ones have 0.15 to 0.4 of it, and some lie between.", "The hybrid's gaps of these glasses can miss those of real films by about 2 eV either way. Silica's is 9.9 eV against a measured 8.9 (Afanas'ev and Stesmans, 2000)."], "percent_of_stacks_with_a_gap": 90.0, "channel_gap_ev": 1.117, "values": {"electron_barrier_ev": 1.552, "hole_barrier_ev": 2.763, "insulator_gap_ev": 5.432, "density_g_cm3": 4.058, "optical_permittivity": 2.974}, "standard_errors_of_sampling": {"electron_barrier_ev": 0.197, "hole_barrier_ev": 0.198, "insulator_gap_ev": 0.118, "density_g_cm3": 0.019, "optical_permittivity": 0.017}, "standard_deviation_between_stacks_ev": 0.584, "with_the_glass_edges_from": {"r2scan": {"electron_barrier_ev": 0.791, "hole_barrier_ev": 1.235}, "hse06": {"electron_barrier_ev": 1.043, "hole_barrier_ev": 1.958}, "dielectric_dependent_pbe0_at_rest": {"electron_barrier_ev": 1.607, "hole_barrier_ev": 2.864}}, "tests_of_the_structures": {"stacks": {"calculated": 10, "passed": 10}, "cells_of_the_glass": {"calculated": 6, "passed": 6}}, "definitions": "The barrier for holes is the channel's valence edge less the insulator's, and that for electrons is the insulator's conduction edge less the channel's. By our own rule, the glass's valence edge passes over one filled level for every 20 anions, which in oxides usually puts it 0.2 to 0.7 eV under the highest, and with nitrogen can put it further. Its conduction edge passes over up to as many empty levels that are spread over fewer than ten atoms.", "run_times": ["r²SCAN and HSE06 on the channel's crystal in our DFT code (8 atoms): 26 s on 16 vCPUs (Intel Xeon).", "melt and quench of the insulator on the channel with PET-MAD, 10 runs (214 atoms): 518 to 1,277 s each on 16 vCPUs (AMD EPYC, Intel Xeon).", "r²SCAN relaxation of the stack in our DFT code, 10 runs (214 atoms): 143 to 345 s each on 16 vCPUs (AMD EPYC, Intel Xeon).", "melt, quench and vibrations of the glass with PET-MAD, on its energy's gradient, 6 runs (99 atoms): 2,998 to 3,094 s each on 4 vCPUs (AMD EPYC).", "r²SCAN relaxation of the glass in our DFT code, 6 runs (99 atoms): 210 to 465 s each on 16 vCPUs (AMD EPYC, Intel Xeon).", "levels of the glass in our DFT code, once with HSE06 and twice with dielectric-dependent PBE0, 6 runs (99 atoms): 215 to 635 s each on 16 vCPUs (AMD EPYC, Intel Xeon)."]}